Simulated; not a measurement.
{"formula": "LaAu2Al2", "space_group": "P4/nmm", "property": "orbital make-up of the electronic states", "method": {"name": "r²SCAN, with Löwdin's projections of the states", "program": "our DFT code", "known_error": "In our tests on 61 crystals, our DFT code and VASP agreed within 0.05 eV on a centre and 1 point on a share nine times in ten, but another choice of orbitals often changes a share by 10 to 60% of itself, and typically moves a centre by 0.1 eV, or by 0.3 for an early metal's d and 0.7 for a metal's p."}, "notes": ["Our DFT code projects the states on free atoms' orbitals, made orthogonal by Löwdin's method, and our own script averages over energy, so counts and shares are approximate.", "A shell's centre is the mean energy of the middle 80% of its filled states, over all its element's atoms, and its marks are the means around their 10% and 90% points. Its count includes its share of the bonds, so a formally empty shell has one too.", "Energies are from the Fermi level, and states are counted down to −12 eV, or −17 for La 5d and Al 3p. A shell may have gaps between its marks, so its centre is a mean and needn't be a level. Weight in a distant band can pull a mark far out, and the centre too.", "Densities of states are of both spins, and are converged to about 5%, except beside narrow peaks and in dips. Those at the Fermi level are averaged over about 0.1 eV, so beside a steep edge they take in its tail.", "The rest of the states lies in shells that aren't named, such as most elements' outer s, or in no orbital, as between the atoms. Most metals' empty p shells aren't projected on, so their neighbours' counts and shares take in part of that weight.", "The d shell of La is wide enough to take in part of the neighbours' states, so its weight in the filled states and at the Fermi level can be too high.", "The f shell of La is empty in the free atom, so its count is mixed in from other states, and its weight in the filled states and at the Fermi level depends much on the projection.", "These states are calculated without spin–orbit coupling, which would split Au 5d."], "structure": {"origin_choice": 2, "cell": {"a": 4.457, "c": 10.473}, "sites": [["La", "2c", 0.25, 0.25, 0.2496], ["Au", "2a", 0.75, 0.25, 0], ["Au", "2c", 0.25, 0.25, 0.629], ["Al", "2b", 0.75, 0.25, 0.5], ["Al", "2c", 0.25, 0.25, 0.8714]], "relaxed_in": "r²SCAN", "starting_structure": "a calculated one, made by putting other elements into a structure from the Materials Project or the Crystallography Open Database and relaxing it with the learned potential PET-OMat"}, "values": {"filled_shells": {"La 5d": {"electrons_per_atom": 2.2, "centre_eV": -2.27, "lower_mark_eV": -6.6, "upper_mark_eV": -0.2}, "La 4f": {"electrons_per_atom": 0.1, "centre_eV": -1.96, "lower_mark_eV": -5.7, "upper_mark_eV": -0.2}, "Au 5d": {"electrons_per_atom": 9.5, "centre_eV": -5.36, "lower_mark_eV": -6.4, "upper_mark_eV": -4.1}, "Al 3p": {"electrons_per_atom": 2.3, "centre_eV": -2.97, "lower_mark_eV": -6.8, "upper_mark_eV": -0.4}}, "states_at_the_fermi_level_per_eV_per_atom": 0.54, "mean_states_per_eV_per_atom_in_ranges_from_the_fermi_level": {"−1.5 to 0 eV": 0.54, "−0.3 to 0 eV": 0.53, "0 to 0.3 eV": 0.48, "0 to 1.5 eV": 0.36}, "shares_at_the_fermi_level_percent": {"La 5d": 40, "Al 3p": 36, "Au 5d": 8, "La 4f": 4, "the rest": 12}, "states_at_the_fermi_level_per_eV_per_atom_of_its_element": {"La 5d": 1.07, "La 4f": 0.095, "Au 5d": 0.11, "Al 3p": 0.48}}, "ground_state": {"method": "r²SCAN", "program": "our DFT code", "energy_above_hull_meV_per_atom": 0, "magnetic_order": "none"}, "notes_on_the_results": {"notes": ["Within 1.5 eV of the Fermi level the density of states, per eV and atom and averaged over about 0.1 eV, is highest (0.66) at −0.60 eV. It stays above half of that from −1.53 to +0.68 eV, which reaches beyond those 1.5 eV. Within 1.5 eV of the Fermi level it is lowest (0.29) at +1.20 eV."]}, "run_times": {"this_property": ["Our DFT code, r²SCAN single point with density of states (10 atoms, 256 k-points, 1,575-point k-mesh for the density of states): 17 s on 16 vCPUs (AMD EPYC)."]}}